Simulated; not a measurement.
{"formula": "Ag2CuPtO4", "space_group": "P2/m", "property": "magnetic ground state among collinear orders", "method": {"name": "r²SCAN+U (U = 3 eV on Cu)", "program": "dft", "known_error": "It can choose the wrong order, or give one to a crystal that really has none, and on three antiferromagnets of divalent Cu in our tests, r²SCAN with a U made the strongest coupling 1.3 to 1.9 times the measured one. Its competing phases and elements may have used one too. Put on one zero, their energies agreed within 0.13 meV per atom in nine of ten, but about one magnetic run in fifty ended in another state."}, "notes": ["The moments are spins alone, and a site's is that within a sphere whose radius is about 0.4 of its atom's shortest bond.", "The values with spin–orbit coupling rest on a further run, with no atom moved and the spins started along c. All the others leave it out.", "In our tests on ten oxides and oxychlorides of divalent Cu, the gap in r²SCAN with a U missed measured ones by 0.4 eV on average, and was from 1.0 too narrow to 0.4 too wide.", "Where Cu is beyond divalent, the gap and the moments can be false: r²SCAN with a U gave both to LaCuO₃, whose films are paramagnetic metals (Wang et al., arXiv:2504.07369, 2025)."], "caution": "Some of these results are doubtful; see the notes after them.", "structure": {"cell": {"a": 6.351, "b": 3.001, "c": 6.287, "beta": 118.78}, "sites": [["Ag", "1a", 0, 0, 0], ["Ag", "1d", 0.5, 0, 0], ["Cu", "1c", 0, 0, 0.5], ["Pt", "1h", 0.5, 0.5, 0.5], ["O", "2m", 0.3623, 0, 0.2605], ["O", "2n", 0.2186, 0.5, 0.5628]], "relaxed_in": "r²SCAN+U (U = 3 eV on Cu)", "starting_structure": "a calculated one, made by putting other elements into a structure from the Materials Project or the Crystallography Open Database and relaxing it with the learned potential PET-OMat"}, "values": {"magnetic_order": "antiferromagnetic", "kind_of_order_is_decided_in_this_method": true, "net_moment_μB_per_formula_unit": 0.0, "site_moments_μB": {"Cu": [0.61, -0.61]}, "with_spin_orbit": {"sizes_of_spin_moments_μB": {"Cu": 0.61}}, "without_it_on_the_same_k_points": {"sizes_of_spin_moments_μB": {"Cu": 0.61}}, "list_of_orders": [{"order": "the ground state's order (spins opposed in all of the Cu–Cu pairs at 3.00 Å, all at 6.29 Å and all at 6.35 Å)", "energy_meV_per_magnetic_atom": -71}, {"order": "spins opposed in all of the Cu–Cu pairs at 3.00 Å, none at 6.29 Å and none at 6.35 Å", "energy_meV_per_magnetic_atom": -52}, {"order": "spins opposed in all of the Cu–Cu pairs at 3.00 Å, all at 6.29 Å and none at 6.35 Å", "energy_meV_per_magnetic_atom": -52}, {"order": "spins opposed in half of the Cu–Cu pairs at 3.00 Å, all at 6.29 Å and all at 6.35 Å", "energy_meV_per_magnetic_atom": -48}, {"order": "parallel spins", "energy_meV_per_magnetic_atom": 0}]}, "ground_state": {"method": "r²SCAN+U", "program": "dft", "energy_above_hull_meV_per_atom": 0}, "notes_on_the_results": {"notes": ["By their coarse meshes of k-points, the list's energies can be several meV off.", "Spins are opposed in all of the Cu–Cu pairs at 3.00 Å. The spins form alternating (1 1 −1) layers, 2.6 Å apart.", "This is the lowest state found from 18 collinear starts. The list's distances and energies, per Cu, are from rougher runs with fewer k-points, on one structure close to the final one. With the two compared states relaxed and with the full k-points, this state lies 48 meV per Cu below parallel spins. The list leaves out further states, from −10.0 up.", "The electrons with a U may settle in several states, and this is the lowest that a search found in this cell."]}}